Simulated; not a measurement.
{"formula": "RbPaS3", "space_group": "Pm-3m", "property": "point defect", "of": {"defect": "Rb on Pa's site"}, "method": {"name": "r²SCAN+rVV10 supercell at one k-point, searched from several starting structures in PBEsol, corrected for its size, and set against HSE06's band edges", "program": "VASP 6.6.1, with our DFT code for the band edges and the permittivity, and pydefect 0.10.1 for the correction"}, "notes": ["Charges from −2 to −4 were calculated, in a supercell of 50 atoms whose images lie 11.7 Å apart. There, at one mean-value k-point, away from Γ, VASP relaxed twelve defect structures with PBEsol, and then, with r²SCAN+rVV10, the best at each charge that the defect held. A relaxation stops, often at its first step in the second functional, once it is predicted to gain under 4 meV more in the first or 8 meV in the second, and that gain is counted. One that runs out of steps may have up to 50 meV left. The size correction (after Kumagai and Oba) uses a static permittivity of 26.", "This Rb has no valence electron left to give once the defect's charge is −4, so at −2 the further holes are on the host's atoms. Only the nearest neighbours are listed, so longer bonds may be left out.", "The remaining notes are on the crystal's structure and ground state.", "Few compounds of Pa have been made, so a missing competing phase is likelier than usual.", "The gap in r²SCAN+rVV10 is typically 20 to 30% too narrow, by our tests.", "With spin–orbit coupling a gap in r²SCAN+rVV10 is usually too narrow, so it needn't be nearer the real one than the gap without."], "caution": "Some of these results are doubtful; see the notes after them.", "values": {"stable_charges": null, "transition_levels": null, "formation_energy_with_fermi_level_at_valence_band_top_eV": null, "formation_energy_with_fermi_level_in_mid_gap_eV": null}, "structure": {"cell": {"a": 5.238}, "sites": [["Rb", "1a", 0, 0, 0], ["Pa", "1b", 0.5, 0.5, 0.5], ["S", "3c", 0, 0.5, 0.5]], "relaxed_in": "r²SCAN+rVV10", "starting_structure": "a calculated one from the Open Quantum Materials Database"}, "ground_state": {"method": "r²SCAN+rVV10", "program": "our DFT code", "energy_above_hull_meV_per_atom": 0, "magnetic_order": "none"}, "notes_on_the_results": {"notes": ["The band edges are HSE06's, by our DFT code, 2.1 eV apart. Aligned by the mean electrostatic potential, HSE06's valence-band top lies 0.27 eV below r²SCAN+rVV10's, and its conduction-band bottom 0.33 eV above r²SCAN+rVV10's, whose gap is 1.52 eV with the supercell's settings. These values leave out spin–orbit coupling, which narrows the ground state's gap by 0.28 eV. Unless it is said below, a deep level stays put while those edges move, so its depth changes by that edge's shift.", "The defect's levels aren't settled, since at a charge of −4 the whole cell rearranged. Started from the same rearrangement, the perfect supercell gains nothing that matters in PBEsol, so the rearrangement is the defect's own, and reaches too far for this cell.", "The study goes on without counting those runs of the defect, so none of the numbers below is settled. That leaves no calculated state at a charge of −4, though one there may be stable. It may lie far lower, so any formation energy below may be far too high, and any charge beyond those that were calculated is a guess. As the Fermi level rises through the gap, the defect's charge goes from 0 to −1, then −2, then −3. (0/−1) isn't settled: at a charge of 0, a further hole may well be held like the one before it, but this method can't show by how much. (−1/−2) lies 0.52 eV above the valence-band top and 1.61 eV below the conduction-band bottom: its hole traps itself on and around one S (one with 1 Pa and 3 Rb neighbours). That comes from the closed shell's own orbital, counted from the band edge, which avoids the self-interaction that spreads such a carrier. This level moves with that edge, so HSE06's shift is no part of its depth. In our tests a carrier that spreads this far over its neighbours came out 0.2 to 0.3 eV too deep in a cell of the usual size. (−2/−3) lies 0.98 eV above the valence-band top and 1.14 eV below the conduction-band bottom. It isn't known whether the defect can turn positive.", "At a charge of −3, with one unpaired electron and 83% of the atoms' spin on three S, it has 6 S at 2.92 to 3.23 Å, where Pa had 6 S at 2.62 Å, and lies 0.5 Å off the site, and one S atom has moved 1.4 Å off its site. At a charge of −2, it has 6 S at 2.92 to 3.10 Å, where Pa had 6 S at 2.62 Å, and lies 0.3 Å off the site, and 2 S atoms have moved 1.1 to 1.3 Å off their sites, and two S have formed a bond of 2.06 Å. At a charge of −1 the defect has the trapped hole. 34% of its orbital is on one S, with 31% in all on two more S and 10% on one Pa, up to 4.5 Å away. The first S's bond to Pa, of 2.72 Å, lengthens by 0.38 Å, and its 3 bonds to Rb, of 3.10 to 3.32 Å, change by between −0.11 and +0.20 Å. The S moves 0.33 Å relative to those neighbours.", "Formation energy, not settled: 3.12 eV with the Fermi level in mid-gap (4.79 eV or less at the valence-band top and −0.06 eV at the conduction-band bottom), under the conditions of growth that favour the defect most, with chemical potentials, counted from the elements at 0 K, of −2.29 eV for Rb and −6.29 eV for Pa, in equilibrium with solid Rb₃PaS₈ (structure by analogy) and solid Rb₃PaS₄ (structure by analogy). Under the conditions that favour it least, it costs 2.70 eV more. Where the energy is below zero, the defect would form until it had moved the Fermi level.", "At a charge of −2 the defect can capture an electron from the conduction-band bottom, which frees 1.14 eV. Its luminescence isn't settled, since its levels aren't, so these numbers are only for information. The atoms then move, by 14.5 amu^½ Å in mass-weighted distance, and give 0.91 eV to phonons, so the emission peaks at 0.23 eV. Of that relaxation, 0.07 eV is the correction for the cell's size, mostly for the ions' polarisation beyond it. The motion and its forces are only those within the cell. By the forces that set off that motion, the phonons' mean energy is 25 meV, and so the Huang–Rhys factor is 36. That makes the band 0.36 eV wide at half its height in the cold, and 0.53 eV at 300 K. The two states' parabolas cross 0.01 eV up, which is the classical barrier to capture without light. Any error in HSE06's gap passes into these energies.", "At a charge of −4 at least one starting structure didn't settle, or rearranged the whole cell, and is left out. Much of the conduction-band bottom lies on Pa, whose 5f levels r²SCAN+rVV10 misplaces, so the defect's levels are less sure than usual.", "These further numbers aren't settled. A state at a charge of −4 isn't counted, since the whole cell rearranged. If it is counted, then by r²SCAN+rVV10's own states, at −2, −3 and −4, without the trapped one, (−2/−4) lies 0.77 eV above the valence-band top. The formation energy in mid-gap is then 2.62 eV, under the conditions of growth that favour the defect most."], "on_the_method": {"known_error": "This sort of defect wasn't checked systematically, but donors' levels deeper than 0.1 eV were 0.4 eV from measured ones on average, and anion vacancies' 0.6 eV; formation energies were 0.5 eV off for Schottky and Frenkel pairs, nearly all in halides, and a like calculation of neutral oxygen vacancies was 0.8 eV off."}}, "run_times": {"this_property": ["Our DFT code, r²SCAN single point, 2 runs (5 atoms): 4 s (54 k-points) and 6 s (256 k-points) on 4 vCPUs (AMD EPYC).", "Our DFT code, r²SCAN single point with band energies, 3 runs (5 atoms): from 4 s (54 k-points, bands at 9 k-points) to 6 s (128 k-points, bands at 4 k-points) on 4 vCPUs, summing to 16 s.", "Our DFT code, HSE06 single point (5 atoms, 54 k-points): 8 s on 16 vCPUs (Intel Xeon).", "Our DFT code, r²SCAN DFPT Γ-point phonons, permittivity and Born charges with their ground state (5 atoms, 5×5×5 k-mesh, 6×6×6 k-mesh for the field's response in a reduced basis, 10×10×10 k-mesh for the sum of the electric susceptibility): 2.3 min on 4 vCPUs (Intel Xeon).", "pydefect, finite-size charge corrections, 27 runs: 2 to 3 s each on 4 vCPUs (AMD EPYC), summing to 60 s.", "Its runs, timed or not, include those on the perfect crystal, and any on an element, but not those behind its hull of competing phases."]}}